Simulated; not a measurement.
{"formula": "TaNb3Ni2", "space_group": "Fmm2", "property": "relaxed structure and formation energy", "method": {"name": "r²SCAN", "program": "dft", "known_error": "On alloys and other crystals with few anions or none in our tests, it missed measured formation enthalpies by 0.05 eV per atom and volumes by 1.5% on average."}, "notes": ["A learned potential took the relaxation's first steps, and DFT finished it. No distortion of lower symmetry was looked for, except any that an order of spins or orbitals brings, so the crystal may be unstable against one.", "The values with spin–orbit coupling rest on a further run, with no atom moved. All the others leave it out.", "The hull is built from a list of measured and predicted phases of these elements, in the same method. Most of those were relaxed by a learned potential and then loosely by DFT, which in a few left the potential's cell as it was.", "In our tests the cohesive energies of 22 transition metals missed by 0.4 eV per atom on average, and a compound carries its elements' errors in proportion.", "The states at the Fermi level are averaged over about 0.1 eV.", "A label such as Nb1 counts that element's sites, in the structure's order.", "The formation energy is relative to bcc Ta, bcc Nb and ferromagnetic fcc Ni.", "Our list of phases has no other structure of this formula, so none was compared."], "values": {"formation_energy_eV_per_atom": -0.189, "energy_above_hull_meV_per_atom": 1, "cohesive_energy_eV_per_atom": 6.28, "band_gap_eV": 0.0, "states_at_fermi_level_per_eV_per_atom": 1.1, "unenhanced_sommerfeld_coefficient_mJ_per_K2_per_mol_of_atoms": 2.6, "density_g_per_cm3": 10.27, "volume_Å3_per_atom": 15.55, "magnetic_order": "none", "formation_energy_with_spin_orbit_eV_per_atom": -0.192, "band_gap_with_spin_orbit_eV": 0.0, "states_at_fermi_level_with_spin_orbit_per_eV_per_atom": 1.1, "dimensions_of_bonding": 3, "is_polar": true, "nearest_neighbours_Å": {"Ni–Ni": 2.43, "Nb–Ni": 2.62, "Ta–Ni": 2.62}, "neighbours": {"Ta": "4 Ni at 2.62 Å and 11 Nb at 2.80 to 3.30 Å", "Nb1": "4 Ni at 2.62 Å, 3 Ta (1 at 2.80 and 2 at 2.91 Å) and 8 Nb (4 at 3.12, 2 at 3.29 and 2 at 3.32 Å)", "Nb2": "4 Ni at 2.64 Å, 7 Nb at 2.76 to 3.32 Å and 4 Ta (2 at 3.13 and 2 at 3.30 Å)", "Ni": "2 Ni at 2.43 Å, 2 Ta at 2.62 Å and 6 Nb (2 at 2.62 and 4 at 2.64 Å)"}, "lowest_mixture_of_other_formulas": [{"formula": "Nb2Ni", "space_group": "I4/mcm", "share_of_atoms": 0.5, "formation_energy_eV_per_atom": -0.169, "structure_is_by_analogy": true}, {"formula": "TaNbNi", "space_group": "Fmmm", "share_of_atoms": 0.5, "formation_energy_eV_per_atom": -0.211, "structure_is_from": "Alexandria"}], "energy_above_that_mixture_meV_per_atom": 1}, "structure": {"cell": {"a": 4.851, "b": 8.727, "c": 8.814}, "sites": [["Ta", "4a", 0, 0, 0], ["Nb", "4a", 0, 0, 0.3177], ["Nb", "8c", 0, 0.158, 0.6598], ["Ni", "8b", 0.25, 0.25, 0.4097]], "relaxed_in": "r²SCAN", "before_relaxation": {"source": "a calculated one, made by putting other elements into a structure from the Materials Project or the Crystallography Open Database and relaxing it with the learned potential PET-OMat", "space_group": "Fmm2", "cell": {"a": 4.843, "b": 8.813, "c": 8.847}, "sites": [["Ta", "4a", 0, 0, 0], ["Nb", "4a", 0, 0, 0.3166], ["Nb", "8c", 0, 0.1575, 0.6597], ["Ni", "8b", 0.25, 0.25, 0.4099]]}}, "notes_on_the_results": {"notes": ["No lower state came from starting with parallel or opposed spins."]}, "run_times": {"relaxation_and_ground_state": ["The learned potential PET-OMat, first guess at the structure, which DFT may not use (6 atoms): 8 s on 4 vCPUs (Intel Xeon).", "r²SCAN single point, 18 runs: from 11 s (6 atoms, 320 k-points, light settings) to 2.8 min (12 atoms, 160 k-points, spin-polarised, light settings) on 4 vCPUs, summing to 20 min.", "r²SCAN single point (6 atoms, 320 k-points, spin-polarised, light settings): 36 s on 16 vCPUs (AMD EPYC).", "r²SCAN relaxation (6 atoms, 8×8×8 k-mesh, 6 steps): 44 s on 16 vCPUs (AMD EPYC).", "r²SCAN single point with band energies (6 atoms, 8×8×8 k-mesh, bands at 428 k-points): 12 s on 16 vCPUs (AMD EPYC).", "r²SCAN single point with density of states (6 atoms, 6×6×6 k-mesh, 12×12×12 k-mesh for the density of states): 18 s on 4 vCPUs (AMD EPYC).", "r²SCAN+SOC single point with density of states (6 atoms, 6×6×6 k-mesh, 12×12×12 k-mesh for the density of states): 43 s on 16 vCPUs (Intel Xeon).", "Together these used 2.0 vCPU-hours."]}}